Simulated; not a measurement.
{"material": "a (001) superlattice of rutile TiO₂ and HfO₂, with 3 and 1 planes of cations in turn, stress-free", "wanted": "its permittivity, soft modes and gap, as a capacitor's dielectric", "series": ["a (001) superlattice of rutile TiO₂ and another oxide, with 3 and 1 planes of cations in turn, stress-free: that oxide changes", "a (hkl) superlattice of rutile TiO₂ and HfO₂, with 3 and 1 planes of cations in turn, stress-free: the layers' plane changes", "a (001) superlattice of rutile TiO₂ and HfO₂, stress-free: the number of planes of each changes"], "method": "Plane-wave PAW DFT in VASP 6.6.1 (a patched build, r10), at 0 K and without spin, in a neutral periodic cell, Ti₆Hf₂O₁₆. It has a cutoff of 600 eV, mostly the GW potentials, a correction for Pulay stress, and 16 k-points, moved a quarter of a step off Γ. The learned potential PET-MAD searched for distortions from 34 shaken starts, and PBEsol relaxed its lowest 2 minima and went on from the lowest. Each functional relaxed the atoms and the lattice itself, and went on downhill wherever a vibration at Γ was unstable, alone or with a strain, whose stiffness was taken from the learned potential. So only distortions with this cell's period were tried. Force constants are by central differences: along all 69 directions in PBEsol, and along the soft and polar ones (10 in r²SCAN+rVV10 and 11 in the LDA) in the others, with PBEsol's between the rest. Optical permittivities and Born charges are by perturbation theory, which VASP doesn't have for meta-GGAs. So each permittivity that is labelled r²SCAN+rVV10 has that functional's structure and forces, but PBEsol's optical part and Born charges on that structure. For fields of 1 MV/cm, the atoms are relaxed at fixed strain under the field's forces on their zero-field Born charges, with the symmetry that the field leaves. Gaps are on a finer mesh through Γ. A hybrid's is for the r²SCAN+rVV10 structure, as PBEsol's gap there plus the hybrid's change from it on a coarse mesh. The dielectric-dependent hybrid is PBE0 with its share of exact exchange set to 1 over PBEsol's mean optical permittivity there.", "definitions": "Permittivities are relative and at fixed strain, for one domain with classical ions at 0 K, and have no part from moving walls, hopping defects or carriers. a, b and c are the conventional axes of the ideal rutile structure, as this cell deforms them. Where it shears them, values along a, b and c are along the three perpendicular directions that lie nearest to them. A mean is a third of the trace. A numerical range is for every force constant being 0.1 eV/Å² stiffer or softer, and a permittivity is given as over a value where a direction that carries a dipole is too flat to resolve. The permittivity between two fields is the change in electric displacement over the change in field, each applied to the relaxed cell. An axis's soft mode is the lowest transverse vibration that gives at least a tenth of the ions' permittivity along it, or else the one that gives most. Where several give about a tenth, a slight change in the forces can change which that is. A negative frequency is an imaginary one. A polar distortion is one that allows a polarisation which the ions on their ideal sites wouldn't, and may be only a dopant's off-centring. Shifts are from the nearest ideal sites, less the anions' mean shift. Their polarisation has no part from the electrons, and includes that of the atoms that move around a dopant or vacancy, which isn't ferroelectricity. Space groups hold within 0.012 Å, and coordinations are Hoppe's effective ones. A cell's framework is the bonds of the cations on Ti's sites, up to 1.3 times each one's mean length. The cell counts as its phase while it keeps most of the ideal framework's bonds, gains few others, and keeps roughly its shape, so it may be tilted, distorted, or rebuilt around a dopant.", "known_errors": ["Against measurements, where the first method is judged by marks that were set beforehand. In these checks alone, a cell with any polar distortion counts as having a 1/ε of 0, since none of the measured crystals is ferroelectric.", "1/ε of rutile, anatase, SnO₂ and GeO₂ at room temperature, in r²SCAN+rVV10, PBEsol and the LDA: 7 values are off by a mean 27%, 31% and 21%, or with signs −23%, −31% and −19% (mark 20%). That misses.", "1/ε of rutile, titanates and BaZrO₃ under 50 K, in r²SCAN+rVV10, PBEsol and the LDA: 6 values are off by a mean 32%, 49% and 31%, or with signs −27%, −49% and −2.7% (mark 20%). That misses.", "1/ε between undoped oxides or their axes, in r²SCAN+rVV10, PBEsol and the LDA: 20 changes are off by 23%, 24% and 26% of their mean size (mark 50%); the sign is right in 20, 20 and 20 of 20 (mark 80%). That passes. Scored again afterwards, with each polar cell's own permittivity: 20 changes are off by 24%, 26% and 26% of their mean size; the sign is right in 20, 19 and 20 of 20.", "SrTiO₃'s permittivity between ±1 MV/cm at room temperature, from a fit that is probably extrapolated, and which of two directions in rutile a field lowers more, in r²SCAN+rVV10, PBEsol and the LDA: 1 value is off by 39%, 54% and 17%, or with signs 39%, 54% and 17% (mark 30%); the sign is right in 1, 1 and 1 of 1 (mark 100%). That misses.", "Undoped oxides' soft modes at room temperature, in r²SCAN+rVV10, PBEsol and the LDA: 11 values are off by a mean 17%, 27% and 15%, or with signs −14%, −27% and −9% (mark 15%). That misses.", "Undoped oxides' lattice constants at room temperature, in r²SCAN+rVV10, PBEsol and the LDA: 12 values are off by a mean 0.2%, 0.3% and 1.2%, or with signs −0.2%, −0.3% and −1.2% (mark 0.5%). That passes.", "Undoped oxides' optical permittivity, which for the first method is PBEsol's on its structure, in r²SCAN+rVV10, PBEsol and the LDA: 7 values are off by a mean 15%, 16% and 15%, or with signs 15%, 16% and 15% (mark 10%). That misses.", "Undoped oxides' gaps, mostly optical ones, in HSE06, the dielectric-dependent hybrid, r²SCAN+rVV10, PBEsol and the LDA: 18 values are off by a mean 8%, 6%, 29%, 42% and 40%, or with signs −2.6%, 3.0%, −29%, −42% and −40% (mark 10%); 11 changes are off by 38%, 20%, 38%, 48% and 43% of their mean size (mark 50%); the sign is right in 10, 11, 10, 9 and 10 of 11 (mark 80%). That passes.", "No superlattice has a check against measurements.", "Undoped rutile TiO₂ is much too soft here. Its permittivity in r²SCAN+rVV10 is about 270 along a and 440 along c, against a measured 90 and 167 at room temperature, and 115 and 251 at 4 K (Samara and Peercy). So it probably turns polar too readily with strain or dopants. In PBEsol even the stress-free crystal distorts, by its vibration at (½, ½, ¼), which the real one doesn't.", "A ferroelectric cell's permittivity is that of one frozen domain. So a dopant or strain that makes it more polar can lower it here, and yet raise it at room temperature, by bringing the Curie point nearer. No such permittivity has a check against measurements.", "A finer k-mesh moved a soft mode's force constant by up to 0.1 eV/Å² in rutile, anatase and SrTiO₃, which is about 3% of a permittivity of 100, and 30% of one of 1,000. Equivalent axes can differ by as much. Four cases were repeated whole on finer meshes, which moved their gaps by under 1%.", "In the first 63 repeats in Quantum ESPRESSO, with other potentials, PBEsol's 1/ε differed by a median 3%. Soft crystals differed more: KTaO₃'s permittivity was about 330 here and 2,500 there, and BaO's 109 and 75.", "The learned potential slightly favours polar forms. Of the first 135 cells that were searched again from another seed, two ended lower, by 1 and 4 meV per formula unit. "], "static_permittivity_normal_to_the_layers": {"r²SCAN+rVV10": 256, "PBEsol": 314, "LDA": 195}, "static_permittivity_along_a_b_c": {"r²SCAN+rVV10": [66.9, 66.9, 256], "PBEsol": [68.9, 68.9, 314], "LDA": [64.6, 64.6, 195]}, "mean_static_permittivity": {"r²SCAN+rVV10": 130, "PBEsol": 151, "LDA": 108}, "principal_static_permittivities": {"r²SCAN+rVV10": [36.2, 97.6, 256], "PBEsol": [34.7, 103, 314], "LDA": [40.0, 89.3, 195]}, "optical_permittivity_along_a_b_c": {"PBEsol on the r²SCAN+rVV10 structure": [6.29, 6.29, 7.38], "PBEsol": [6.2, 6.2, 7.32], "LDA": [6.38, 6.38, 7.46]}, "normal to the layers": {"static_permittivity's_numerical_range": {"r²SCAN+rVV10": [226, 297], "PBEsol": [266, 388], "LDA": [179, 215]}, "permittivity_between_fields_of_±1_MV_per_cm": {"r²SCAN+rVV10": 192, "PBEsol": 212, "LDA": 171}, "polarisation_gained_in_each_field_uC_per_cm2": {"r²SCAN+rVV10": [16.94, 16.94], "PBEsol": [18.69, 18.69], "LDA": [15.03, 15.03]}, "energy_stored_in_each_field_J_per_cm3": {"r²SCAN+rVV10": [7.32, 7.32], "PBEsol": [7.81, 7.81], "LDA": [6.97, 6.97]}}, "soft_mode_along_a_b_c_per_cm": {"r²SCAN+rVV10": [173, 173, 59], "PBEsol": [166, 166, 51], "LDA": [179, 179, 64]}, "its_share_of_the_ions'_permittivity": {"r²SCAN+rVV10": [0.69, 0.69, 0.68], "PBEsol": [0.71, 0.71, 0.73], "LDA": [0.64, 0.64, 0.35]}, "the_cell's_lowest_and_highest_optical_vibration_per_cm": {"PBEsol": [52, 804]}, "gap_eV": {"r²SCAN+rVV10": 2.48, "PBEsol": 2.12, "LDA": 2.07, "HSE06": 3.7, "dielectric-dependent hybrid": 3.5}, "dielectric-dependent_hybrid's_share_of_exact_exchange": 0.15, "space_group": {"r²SCAN+rVV10": "Imma", "PBEsol": "Imma", "LDA": "Imma"}, "a_b_c_A": {"r²SCAN+rVV10": [4.653, 4.653, 3.028], "PBEsol": [4.664, 4.664, 3.02], "LDA": [4.619, 4.619, 2.998]}, "angles_deg": {"r²SCAN+rVV10": [90.0, 90.0, 91.1], "PBEsol": [90.0, 90.0, 91.2], "LDA": [90.0, 90.0, 90.9]}, "volume_per_formula_unit_A3": {"r²SCAN+rVV10": 32.77, "PBEsol": 32.83, "LDA": 31.97}, "mean_polar_shift_of_Ti_along_a_b_c_A": {"r²SCAN+rVV10": [0.0, 0.0, 0.0], "PBEsol": [0.0, 0.0, 0.0], "LDA": [0.0, 0.0, 0.0]}, "what_explains_them_in_r²SCAN+rVV10": {"by_element": {"Ti": {"mean_bond_A": 1.949, "shortest_bond_A": 1.843, "coordination": 5.7, "largest_shift_A": 0.19, "mean_PBEsol_born_charge_along_a_b_c_e": [5.81, 5.81, 6.99]}, "Hf": {"mean_bond_A": 2.066, "shortest_bond_A": 2.061, "coordination": 6.0, "largest_shift_A": 0.0, "mean_PBEsol_born_charge_along_a_b_c_e": [5.71, 5.71, 7.04]}, "O": {"largest_shift_A": 0.09, "mean_PBEsol_born_charge_along_a_b_c_e": [-2.89, -2.89, -3.5]}}, "framework's_bonds": {"ideal": 48, "lost": 0, "new": 0}, "valence_edge": {"over_the_mean_potential_at_the_oxygen_cores_eV": 122.64, "elements'_shares": {"O": 0.99}}, "conduction_edge": {"over_the_mean_potential_at_the_oxygen_cores_eV": 125.12, "elements'_shares": {"Ti": 0.93}}}, "changes": {"from": "rutile TiO₂, stress-free", "1000 over the mean static permittivity": {"r²SCAN+rVV10": 4.6, "PBEsol": 4.5, "LDA": 5.2, "methods_agree_on_the_sign": "yes"}, "the gap, in eV": {"r²SCAN+rVV10": 0.27, "PBEsol": 0.25, "LDA": 0.23, "HSE06": 0.3, "dielectric-dependent hybrid": 0.5, "methods_agree_on_the_sign": "yes"}}, "r²SCAN+rVV10_structure": {"cell_A": [[4.609, 4.609, 0.0], [4.696, -4.696, 0.0], [-4.653, 0.044, -6.056]], "fractional_positions": {"Ti": "0.3750 0.9041 0.7500; 0.8750 0.3459 0.7500; 0.2522 0.2693 0.5044; 0.9978 0.9807 0.9956; 0.7522 0.7350 0.5044; 0.4978 0.5150 0.9956", "Hf": "0.1250 0.6250 0.2500; 0.6250 0.1250 0.2500", "O": "0.3750 0.1816 0.7500; 0.3750 0.5682 0.7500; 0.0566 0.7589 0.5135; 0.4569 0.7589 0.5135; 0.1266 0.3140 0.2532; 0.1234 0.9360 0.2468; 0.1934 0.4911 0.9865; 0.8750 0.0684 0.7500; 0.8750 0.6818 0.7500; 0.5566 0.2546 0.5135; 0.9569 0.2546 0.5135; 0.6266 0.4392 0.2532; 0.2931 0.9954 0.9865; 0.6934 0.9954 0.9865; 0.6234 0.8108 0.2468; 0.7931 0.4911 0.9865"}}, "run_times": ["a search with the learned potential PET-MAD (24 atoms): 96 s on 16 vCPUs (AMD EPYC).", "PBEsol relaxation in VASP, 3 runs (24 atoms): 206 to 499 s each on 16 vCPUs (AMD EPYC).", "PBEsol forces on displaced atoms in VASP, 3 runs (24 atoms): 701 to 1,167 s each on 16 vCPUs (AMD EPYC).", "r²SCAN+rVV10 relaxation in VASP (24 atoms): 1,042 s on 16 vCPUs (Intel Xeon).", "PBEsol permittivity and Born charges by perturbation theory in VASP, 2 runs (24 atoms): 1,197 to 1,583 s each on 16 vCPUs (AMD EPYC).", "r²SCAN+rVV10 forces on displaced atoms in VASP, 4 runs (24 atoms): 690 to 945 s each on 16 vCPUs (AMD EPYC, Intel Xeon).", "r²SCAN+rVV10 relaxation under constant forces in VASP, 2 runs (24 atoms): 1,316 to 1,419 s each on 16 vCPUs (AMD EPYC).", "r²SCAN+rVV10 levels on a fine mesh in VASP (24 atoms): 741 s on 16 vCPUs (AMD EPYC).", "PBEsol relaxation under constant forces in VASP (24 atoms): 553 s on 16 vCPUs (AMD EPYC).", "PBEsol levels on a fine mesh in VASP, 2 runs (24 atoms): 223 to 321 s each on 16 vCPUs (AMD EPYC, Intel Xeon).", "LDA relaxation in VASP (24 atoms): 1,189 s on 16 vCPUs (AMD EPYC).", "LDA forces on displaced atoms in VASP, 2 runs (24 atoms): 193 to 928 s each on 16 vCPUs (AMD EPYC, Intel Xeon).", "LDA permittivity and Born charges by perturbation theory in VASP (24 atoms): 1,461 s on 16 vCPUs (Intel Xeon).", "LDA relaxation under constant forces in VASP (24 atoms): 383 s on 16 vCPUs (Intel Xeon).", "LDA levels on a fine mesh in VASP (24 atoms): 179 s on 16 vCPUs (Intel Xeon).", "HSE06 single point in VASP (24 atoms): 1,090 s on 32 vCPUs (AMD EPYC).", "dielectric-dependent hybrid single point in VASP (24 atoms): 808 s on 32 vCPUs (AMD EPYC)."]}